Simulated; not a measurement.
{"formula": "Sr3Ir2Ge4", "space_group": "C2/m", "property": "optical response and colour of a metal", "method": {"name": "r²SCAN", "program": "dft", "known_error": "In our tests on 21 metals, its reflectance near 633 nm missed the measured one by 4 percentage points in the median, but by 19 to 28 in copper, TiN and AuAl₂, and in an earlier test by 38 in VN."}, "notes": ["The spectrum is that of independent particles, without local fields or spin–orbit coupling. The free electrons' damping isn't calculated, but taken as 0.1 eV. The transitions between bands are smeared by 0.1 eV, and their lifetimes, which would smooth peaks and dips, are left out.", "A reflectance is a flat surface's at normal incidence, and the colour is that of its mirror reflection in daylight. They and ε are means over polarisations. The film is free-standing and has that mean ε, and the sunlight is AM1.5G. The sphere is far smaller than the wavelength, and a value for a range is a mean over photon energy.", "The lowest plasmon is taken as the first energy at which ε₁ rises through zero with an ε₂ under 2, or under 5 if that zero is sharp. The strongest peak of energy loss can lie far higher. Over 8 eV ε₁ often grazes zero, so the plasmon can be many eV wide, and another zero could have counted. Its energy hasn't been tested against measurement."], "structure": {"cell": {"a": 11.791, "b": 4.372, "c": 8.461, "beta": 107.23}, "sites": [["Sr", "2a", 0, 0, 0], ["Sr", "4i", 0.3948, 0, 0.3097], ["Ir", "4i", 0.2987, 0, 0.6392], ["Ge", "4i", 0.1186, 0, 0.3982], ["Ge", "4i", 0.2769, 0, 0.9186]], "relaxed_in": "r²SCAN", "starting_structure": "a calculated one from the Alexandria database"}, "values": {"unscreened_plasma_energy_of_free_electrons_eV": 2.78, "least_unscreened_plasma_energy_over_polarisations_eV": 2.3, "polarisation_of_plasmon_and_onset": "in the direction in which the crystal conducts best", "lowest_plasmon_eV": 13.36, "interband_onset_eV": null, "reflectance_percent": {"450 nm": 42, "550 nm": 42, "633 nm": 40, "650 nm": 41}, "permittivity_at_633_nm": {"ε1": 3.5, "ε2": 11}, "interband_ε2": {"0.5 eV": 28, "0.75 eV": 22, "1 eV": 22, "1.25 eV": 21, "1.5 eV": 21, "2 eV": 11, "3 eV": 9.8, "5 eV": 6.7}, "colour_CIELAB": {"L*": 70, "a*": -2, "b*": -1, "C*": 2}, "sunlight_absorbed_by_an_opaque_piece_percent": 53, "daylight_through_a_10_nm_film_percent": 34, "width_of_hyperbolic_range_eV": 0.0, "absorption_of_a_small_sphere_in_water_um2_per_um3": {"400 to 700 nm": 17, "700 to 1350 nm": 6.7}, "mean_interband_ε2_from_800_to_2500_nm": 22}, "ground_state": {"method": "r²SCAN", "program": "dft", "energy_above_hull_meV_per_atom": 58, "magnetic_order": "none"}, "notes_on_the_results": {"notes": ["The free electrons' plasma energy is 2.78 eV (3.0 at 21° from a, 3.0 along b and 2.3 at 38° from c). The plasmon is given for light polarised in the direction in which the crystal conducts best. That polarisation's ε₁ first rises through zero at 0.80 eV, but with an ε₂ of 17 that is too damped to count as a plasmon. The lowest zero that is sharp, or has little loss, is the plasmon at 13.36 eV.", "For light polarised in the direction in which the crystal conducts best, the ε₂ of the transitions between bands is already over 1 at 0.3 eV, the lowest energy that is looked at, so no onset is given. A clear window, in which it stays under 1 just above the plasmon, is looked for only where the plasmon lies under 5 eV.", "At 633 nm, by axis, ε is −2.3 + 11i at 34° from a, 4.2 + 12i along b and 8.7 + 11i at 51° from c.", "The absorption of a small sphere of it in water has no strong, clear peak between 0.5 and 5 eV, but rises to 55 μm² per μm³ by 5 eV. The sphere's plasmon needs ε₁ near −3.5 and a small ε₂.", "From 3.66 eV to 6.29 eV, ε₁ is negative for one polarisation and positive for another, and that is the widest of several such stretches. But to count as hyperbolic it has to be larger in size than ε₂ in both, and no such range is 0.05 eV wide. Within that stretch it comes nearest at 5.72 eV, where ε is −1.0 + 6.3i at 11° from c and 1.2 + 7.4i at 28° from a."]}, "run_times": {"this_property": ["r²SCAN single point with independent-particle optics (9 atoms, 288 k-points, 145 bands, k·p interpolation between the k-points): 2.3 min on 4 vCPUs (AMD EPYC)."]}}